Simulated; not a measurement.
{"formula": "C16H16ClNO2S", "space_group": "P-1", "property": "refractive index and optical absorption", "method": {"name": "r²SCAN+rVV10 by independent particles, moved to HSE06's gap, without excitons, local fields, phonons or spin–orbit coupling", "program": "dft", "known_error": "In our tests on three crystals of molecules or rare-gas atoms the refractive index was 6 to 9% too high, partly because their relaxed cells are denser than the measured ones."}, "notes": ["Local fields, which are strong in a molecule or a molecular ion, would lower the index most along its bonds, and can halve the birefringence, though they hardly changed a carbonate's.", "The onsets rest on HSE06's gap, which is too narrow in such crystals, and leave out excitons, which lower a real edge and so take back much of that error, or reverse it. In our two tests, that gap lay 0.3 and 0.4 eV above the measured edge of absorption.", "Coordinates of k are in the reciprocal axes of the conventional cell.", "The remaining notes are on the crystal's structure and ground state.", "In a crystal of molecules, the gap in r²SCAN+rVV10 was typically 35 to 45% narrower than by G₀W₀ in our tests."], "structure": {"cell": {"a": 7.258, "b": 10.052, "c": 10.692, "alpha": 88.64, "beta": 78.26, "gamma": 70.77}, "sites": [["C", "2i", 0.0707, 0.2185, 0.1241], ["C", "2i", 0.0662, 0.8662, 0.8431], ["C", "2i", 0.0726, 0.9371, 0.7287], ["C", "2i", 0.1877, 0.878, 0.9246], ["C", "2i", 0.1984, 0.6419, 0.2421], ["C", "2i", 0.203, 0.0121, 0.6941], ["C", "2i", 0.2063, 0.5968, 0.3649], ["C", "2i", 0.2872, 0.3823, 0.7857], ["C", "2i", 0.2835, 0.5444, 0.1389], ["C", "2i", 0.3008, 0.455, 0.3888], ["C", "2i", 0.3169, 0.955, 0.8925], ["C", "2i", 0.3257, 0.0199, 0.7765], ["C", "2i", 0.3762, 0.4036, 0.1607], ["C", "2i", 0.3858, 0.3587, 0.2837], ["C", "2i", 0.3891, 0.2684, 0.6826], ["C", "2i", 0.3936, 0.2889, 0.5567], ["H", "2i", -0.0287, 0.9354, 0.6674], ["H", "2i", 0.0612, 0.266, 0.0318], ["H", "2i", 0.0357, 0.3026, 0.197], ["H", "2i", 0.1261, 0.4248, 0.7904], ["H", "2i", 0.1276, 0.7528, 0.2288], ["H", "2i", 0.181, 0.8285, 1.0158], ["H", "2i", 0.2251, 0.1522, 0.121], ["H", "2i", 0.2105, 0.0629, 0.6036], ["H", "2i", 0.2355, 0.4985, 0.5803], ["H", "2i", 0.3112, 0.3428, 0.8788], ["H", "2i", 0.2785, 0.5785, 0.0424], ["H", "2i", 0.3474, 0.4695, 0.7695], ["H", "2i", 0.41, 0.9624, 0.9571], ["H", "2i", 0.4427, 0.3266, 0.0811], ["H", "2i", 0.4585, 0.2482, 0.2979], ["H", "2i", 0.47, 0.2026, 0.4862], ["O", "2i", 0.3584, 0.9825, 0.3878], ["O", "2i", 0.4049, 0.8892, 0.1653], ["N", "2i", 0.3055, 0.418, 0.5141], ["S", "2i", 0.4892, 0.9006, 0.2748], ["Cl", "2i", 0.1006, 0.7191, 0.4935]], "relaxed_in": "r²SCAN+rVV10", "starting_structure": "a measured one from the Crystallography Open Database"}, "values": {"refractive_index_at_long_wavelengths": 1.82, "electronic_permittivity": 3.3, "refractive_index_at_589_nm": 1.88, "refractive_index_at_589_nm_by_polarisation": {"nearly perpendicular to the bc plane": 1.7, "at 24° from b": 1.81, "at 25° from c": 2.11}, "birefringence_at_long_wavelengths": 0.328, "birefringence_at_589_nm": 0.406, "abbe_number": 16, "onset_of_direct_absorption_at_1_per_μm_eV": 3.89, "onset_above_band_gap_eV": 0.03, "onset_of_direct_absorption_at_10_per_μm_eV": 3.93, "direct_absorption_at_589_nm_per_μm": 0, "efficiency_of_an_ideal_solar_cell_0.5_μm_thick_by_direct_absorption_percent": 0.1}, "ground_state": {"method": "r²SCAN+rVV10", "program": "dft", "energy_above_hull_meV_per_atom": 225, "magnetic_order": "none"}, "notes_on_the_results": {"notes": ["Every transition is moved up by 0.73 eV, which makes the least direct gap 3.89 eV, as in HSE06. The band gap in HSE06 is 3.86 eV, and without phonons nothing is absorbed between the two.", "The transition across r²SCAN+rVV10's least direct gap, at the zone-boundary point k = (0.5, 0.5, 0), is forbidden or nearly so: its Kane energy 2|p|²/m is under 0.01 eV. The first transition at that point whose mean Kane energy is 1 eV or more lies 0.12 eV higher. But absorption is strong just above that gap, so the transition across the least direct gap doesn't describe the edge.", "Some polarisation reaches 1 per μm at 3.89 eV, and at 4.48 eV all of them do, a spread of 0.58 eV. The first polarisation lies at 26° from c and the last at 20° from a, 73° apart.", "Up to 11 eV, the mean ε₂, smoothed by 0.1 eV, has peaks of 4.9 at 4.1 eV, 1.9 at 4.7 eV, 4.4 at 5.8 eV and 1.0 at 7.5 eV.", "The remaining notes are on the crystal's structure and ground state.", "Its volume ends 10% smaller than in the measured structure from which it began. The calculation leaves out thermal and zero-point expansion."]}, "run_times": {"this_property": ["HSE06 single point with band energies (74 atoms, 12 k-points, bands at 9 k-points): 87 s on 32 vCPUs (Intel Xeon).", "r²SCAN+rVV10 single point with independent-particle optics (74 atoms, 30 k-points, 286 bands, k·p interpolation between the k-points): 1.8 min on 16 vCPUs (Intel Xeon).", "r²SCAN+rVV10 single point with independent-particle optics (74 atoms, 30 k-points, 1 k-point for the optics, 103 empty bands): 60 s on 16 vCPUs (Intel Xeon).", "Together these used 90 vCPU-minutes."]}}